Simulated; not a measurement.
{"formula": "Fe4Ni5Rh2", "space_group": "P-1", "property": "Bader charges", "method": {"name": "r²SCAN, with Bader's analysis of the density", "program": "our DFT code", "known_error": "In our tests on over 100 crystals, our DFT code's and VASP's mean charges of an element differed by 0.01 e in the median, and by about 0.3 e at most, in perchlorates, where our DFT code's match a calculation with all the electrons."}, "notes": ["Sites are numbered by element in the order of the structure's list, and are given only where an element's atoms differ by 0.05 e or more.", "A Bader charge is not an oxidation state: in a salt it's usually smaller, and in an alloy it also counts how the atoms share the space.", "Our own script averages the atoms' charges, and gives any maximum of the density on a bond between two like atoms of a non-metal or metalloid to those atoms.", "Electrons between the atoms, as in an electride, count as an atom's unless the density has a maximum there.", "The remaining notes are on the crystal's structure and ground state.", "r²SCAN puts the magnetic metals Cr, Fe and Co too low in energy beside many of their compounds, so one that has been made can seem unstable, most of all where that element is among its competing phases.", "r²SCAN can give a metal moments that are too large, or that the real one lacks, and can choose the wrong order."], "caution": "The crystal's structure or ground state is in some doubt; see the notes after the results.", "values": {"mean_charges_e": {"Fe": 0.46, "Ni": -0.14, "Rh": -0.56}, "charges_of_unlike_sites_e": {"Ni1": -0.1, "Ni2": -0.14, "Ni3": -0.17}, "mean_basin_volumes_Å3": {"Fe": 10.6, "Ni": 11.4, "Rh": 15.3}}, "structure": {"cell": {"a": 4.397, "b": 4.434, "c": 6.781, "alpha": 84.44, "beta": 89.84, "gamma": 80.76}, "sites": [["Fe", "2i", 0.1871, 0.9079, 0.3726], ["Fe", "2i", 0.4475, 0.271, 0.9031], ["Ni", "1a", 0, 0, 0], ["Ni", "2i", 0.28, 0.3605, 0.5465], ["Ni", "2i", 0.3608, 0.8256, 0.7267], ["Rh", "2i", 0.0973, 0.4507, 0.187]], "relaxed_in": "r²SCAN", "starting_structure": "a calculated one from the Alexandria database"}, "ground_state": {"method": "r²SCAN", "program": "our DFT code", "energy_above_hull_meV_per_atom": 94, "magnetic_order": "ferromagnetic"}, "notes_on_the_results": {"notes": ["The remaining notes are on the crystal's structure and ground state.", "The ground state leaves out spin–orbit coupling, which is strong on Rh, and can change or remove the moments, and with them the order and any gap."]}, "run_times": {"this_property": ["Our DFT code, r²SCAN single point with Bader charges (11 atoms, 720 k-points, spin-polarised): 6.4 min on 16 vCPUs (Intel Xeon)."]}}